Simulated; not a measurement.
{"formula": "MgMn2S4", "space_group": "Imma", "property": "magnetic ordering temperature, exchange couplings and magnons", "method": {"name": "r²SCAN fit to collinear orders' energies, with a classical Monte Carlo", "program": "The DFT code and UppASD 6.0.2", "known_error": "On insulators in our tests, it came within a quarter of the measured ordering temperature for 8 of 17, and was mostly too high."}, "notes": ["These values belong to the calculated collinear order, which may well not be the real one, and another order would have others.", "The couplings are from the energies of collinear orders, with the relaxed crystal held. 23 runs were made, in cells of up to 28 atoms. The k-meshes have 32 to 64 points. The order's distortion, which is averaged out of the structure, is left out of these runs too. It lowers the calculated order, so the model can understate that order's stability and its ordering temperature.", "The Curie–Weiss temperature is much rougher than an ordering temperature, and can have the wrong sign where couplings compete.", "For Cr, Mn, Fe and Ni, r²SCAN's couplings are about 1.2 to 2.2 times too strong (judging by Alaei et al., arXiv:2504.15764). Classical spins order too low, which partly hides that in the temperature.", "An element's sites are numbered as they come in the structure.", "The remaining notes are on the crystal's structure and ground state.", "r²SCAN can choose the wrong magnetic order, or give one to a crystal that really has none."], "caution": "Some of these results are doubtful; see the notes after them.", "structure": {"cell": {"a": 7.069, "b": 7.352, "c": 10.174}, "sites": [["Mg", "4a", 0, 0, 0], ["Mn", "4b", 0, 0, 0.5], ["Mn", "4c", 0.25, 0.25, 0.25], ["S", "8h", 0, 0.0316, 0.2507], ["S", "8i", 0.2489, 0.25, 0.4839]], "relaxed_in": "r²SCAN", "starting_structure": "a calculated one from the Materials Project"}, "values": {"neel_temperature_K": null}, "ground_state": {"method": "r²SCAN", "program": "dft", "energy_above_hull_meV_per_atom": 42, "magnetic_order": "antiferromagnetic"}, "notes_on_the_results": {"notes": ["The fit is too poor for any of the figures below to be given as a value. Such a misfit comes from couplings of more than two spins, from orbitals that are filled differently in different orders, or from longer couplings than could be fitted.", "They are fitted to E = −Σ J e·e over pairs of unit vectors, so a positive J favours parallel spins. There are 7 couplings, out to 6.3 Å, which take in those of longer bonds. Of the couplings, 3 are too small to tell from none, and taken as none. The fit misses the energies by 2.0 meV per spin, where those energies span 26 meV per spin. The spins are Mn1 5.0 and Mn2 3.0 μB, by the orders' net moments.", "The chief couplings in meV, each with the first atom's number of such neighbours and how their spins lie: Mn2–Mn2 +19.4 (2 at 3.53 Å, parallel), −1.9 (4 at 6.28 Å, opposed); Mn1–Mn1 −6.3 (2 at 3.68 Å, opposed); Mn1–Mn2 −3.3 (4 at 6.16 Å, half opposed).", "All of one atom's couplings add up to: Mn1 +12.6, Mn2 +46.3 meV. In such a sum each counts as positive where it favours this order. In the model, parallel spins lie 17 meV per spin above this order, with the structure held.", "Cooled in UppASD, the model ends in a spiral or canted state, 1.1 meV per spin below this order. That gain is 6.9% of the cooled state's energy. In that state the Mn1–Mn2 pairs at 6.16 Å that are parallel in this order have a mean cosine of −0.34, and the Mn1–Mn2 pairs at 6.16 Å that are opposed in this order have a mean cosine of −0.34. The gain is under twice what the fit misses its own energies by, so it doesn't show which state is really lower.", "In a classical Monte Carlo (UppASD) the cooled state orders at 55 K, against 179 K in mean field. That state isn't the collinear order that was calculated. The Curie–Weiss temperature is −48 K for these classical spins.", "With the same couplings, quantum spins that all had one S would have mean-field and Curie–Weiss temperatures (S + 1)/S times as large as these classical ones. But the model's moments differ in size, and if the real spins do too, no such factor holds.", "The remaining notes are on the crystal's structure and ground state.", "The crystal's relaxation began in space group C2/m with 14 atoms in the primitive cell, and ended within 0.03 Å of the higher symmetry of space group Imma.", "Learned potentials relaxed some other structures of this formula and put them higher, and DFT didn't calculate them, so one may still be lower.", "In its magnetic order, a distortion shifts atoms by up to 0.05 Å, which is averaged out in the structure that is given.", "Calculated moments can open a gap as narrow as this crystal's in one that is really a metal, as r²SCAN's do in TaSe₂, though a real gap may also be wider."]}, "run_times": {"this_property": ["r²SCAN single point, 20 runs (spin-polarised): from 10 s to 36 s (both of those: 28 atoms, 32 k-points) on 16 vCPUs, summing to 6.4 min.", "r²SCAN single point, 3 runs (14 atoms, 4×4×4 k-mesh, spin-polarised): 25 to 36 s each on 4 vCPUs (Intel Xeon), summing to 91 s.", "UppASD, classical Heisenberg Monte Carlo temperature scan with the model's ground state (8 spins and 32 couplings per cell, supercells of some thousands of spins): 21 s on 16 vCPUs (Intel Xeon).", "Together these used 1.9 vCPU-hours."]}}